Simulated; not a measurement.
{"property": "core-level binding energies and their shifts (XPS)", "surface": "bare β-Si₃N₄(0001)", "species": "ClF3 (chlorine trifluoride), after a reaction on the surface. It is split into Cl (bonded to the surface's N) and 3 × F (bonded to the surface's Si). Within the adsorbate 3 Cl–F bonds opened.", "structure_from": "r²SCAN+rVV10 in our DFT code relaxed it, after a search with a learned potential. That search was for the whole adsorbate and met this product on the way, so other products may lie lower, and the barrier to it wasn't calculated. In that functional it lies at -12.82 eV from the clean slab and the free adsorbate.", "series": ["Core levels of the products of the adsorption of fluorinating gases on bare β-Si₃N₄(0001), changing the gas", "Core levels of the products of the adsorption of the compounds MF3 on bare β-Si₃N₄(0001), changing the central atom M", "Core levels of the products of the adsorption of ClF3 on β-Si₃N₄(0001), changing how the surface is ended"], "slab": "The slab was cut from the bulk crystal, with five atomic planes. Its lowest layers are held at the bulk's places, and their cut bonds are capped with H. Its top was annealed with the learned potential PET-MAD-S 1.6, and r²SCAN+rVV10 then chose among several forms. Here its cell has 45 Si, 60 N, 18 H, Cl and 3 F in all, on 1.50 nm², which makes 0.67 of the added species per nm². This is the cleaved face, whose threefold Si and twofold N atoms have states in the gap. The crystal's own narrow channels run straight through the slab, to its held back. The clean face is metastable, as a rearranged form of a slab of 123 atoms lies about 1.5 eV lower in r²SCAN+rVV10.", "definition": "A binding energy is the energy that takes one electron out of that atom's core shell, with the other electrons relaxed and the nuclei held, as in the main line of an X-ray photoelectron spectrum (XPS). It counts from the clean face's vacuum level, with the substrate's own lines held where they are on the clean face, as spectra are aligned in practice. A measured spectrum counts from the sample's Fermi level, and so lies several eV lower, so it's the distances between the lines here, the substrate's included, that compare with one. A shift is this line less the other, so that a positive one is a higher binding energy. Its initial-state part is the change in the depth of the shell's Kohn–Sham level without a hole, and its final-state part is the rest, which is negative where the hole is better screened. Satellites, multiplets and vibrations are left out.", "method": "Plane-wave PAW DFT in VASP 6.6.1, in r²SCAN, HSE06 and PBEsol, all on that one structure, with a cutoff of 450 eV, real-space projectors, Gaussian smearing of 0.05 eV, the Γ point, and the Coulomb kernel cut off across the vacuum. The PAW files are Si_GW, N_GW, H, Cl_GW and F. Each energy is the difference of two self-consistent total energies, with and without the hole (ΔSCF). The hole is spherical and has no spin, and the rest of the core is frozen. The runs are spin-polarised, with the total moment held at 0 μB. The electron leaves the slab. Our own classical correction turns the thin slab, with a hole in every cell, into a thick solid with one hole. It treats the hole as a charge in a layered dielectric (after Komsa and Pasquarello, Phys. Rev. Lett. 110, 095505, 2013), whose permittivity is the slab's own answer to a field in r²SCAN. With a hole the bands' fillings are held, with few or no empty bands, so VASP's warnings of too few bands and of their order are expected. The energy is minimised until a step gains under 3 meV, or for at most 21 steps (twice, if those still gain over 30), in PBEsol from the ground state's orbitals, and then in each other functional from the last one's. That aims at the state which grows out of the ground state, though where the hole pulls an empty level down, electrons can drift into it. Charges are Bader's, from critic2, and count the hole's own. They're only a rough guide to a shift, since a hole makes its atom's basin swell, and the border between two atoms of one element moves easily. So a species' gain of Bader electrons overstates what the hole draws from the slab, most of all where its atom is bonded to the surface. A bond here is a distance within about 0.4 Å of the sum of two covalent radii.", "scale": "The calculation gives only differences, so each functional is made to match one measured line of each element, which no shift depends on: Cl 2p3/2 at 207.39 eV in HCl gas (as given by Beach, 1985); F 1s at 694.31 eV in HF gas (as given by Beach, 1985); Si 2p3/2 at 107.1 eV in SiH4 gas (our estimate from the 107.3 eV that Ozaki et al., 2016 give for Si 2p, which we take for the doublet's centre); N 1s at 405.52 eV in NH3 gas (as given by Jana and Herbert, 2023).", "known_errors": "Our lab check was on OH, water and small molecules on oxides, half of them on TiO₂. r²SCAN missed 14 measured shifts between two lines of one element in one sample by 0.30 eV on average, or 11% of their mean size (HSE06 by 0.31 eV and PBEsol by 0.29 eV), and by 1.1 at most, and had the right sign in 14 of the 14 of 0.2 eV or more. It missed 4 distances between lines of unlike elements by 0.34 eV on average, or 0.16% (HSE06 by 0.26 eV and PBEsol by 0.53 eV), and by 0.5 at most. That met our own marks. It had no case like this one, with such a species on this sort of substrate, so these values' errors may be larger. On the molecules by which we chose the PAW files, r²SCAN's shifts differed on average from those of all-electron PySCF, whose whole core relaxes, by 0.09 eV for Cl (3%; 7 molecules; 0.03 eV in the final-state part alone), 0.03 eV for F (3%; 8 molecules; 0.01 eV in the final-state part alone), 0.18 eV for Si (7%; 6 molecules; 0.11 eV in the final-state part alone) and 0.04 eV for N (1%; 8 molecules; 0.02 eV in the final-state part alone). In tests on a few insulators and semiconductors, a line moved by 0.03 eV on average and 0.16 at most with the holes twice as far apart, at the same coverage (21 holes, in PBEsol); by 0.03 eV on average and 0.10 at most with a thicker slab (9 holes, in PBEsol); by 0.01 eV on average and 0.08 at most with a finer k-mesh (15 holes, in PBEsol); by 0.03 eV on average and 0.13 at most with a cutoff of 600 eV and exact projectors (9 holes, in r²SCAN). Between our thin slabs of one compound, the distance of the substrate's own lines from each other varies by up to about 0.4 eV (0.7 in SrTiO₃). No shift of a surface species from a free molecule was checked against measurements, and such a one also has the error of the face's vacuum level. The lines are for this coverage, and include the field of the species in the other cells. In three PBEsol tests outside metals, a quarter of the coverage moved a line by 0.14 to 0.37 eV, or 14 to 27% of the species' change to the vacuum level. A line also depends on its structure: bonds 0.02 Å shorter moved one molecule's Hf 4f by 0.22 eV.", "substrate": {"about": "Its own lines are of a hole on one atom near the clean slab's middle, which is only 3 Å under its outermost atoms, moved by their initial-state shifts to the mean of that element's atoms there.", "binding_energy_eV": {"Si 2p3/2": {"r²SCAN": 106.81, "HSE06": 106.81, "PBEsol": 106.73}, "N 1s": {"r²SCAN": 402.64, "HSE06": 402.66, "PBEsol": 402.81}}, "standard_deviation_of_those_atoms'_levels_in_r²SCAN_eV": {"Si": 0.15, "N": 0.25}, "electronic_permittivity_in_the_slab's_middle_in_r²SCAN": 4.5, "change_of_the_vacuum_level_from_the_clean_face's_in_r²SCAN_eV": 0.37}, "lines": [{"line": "Cl 2p3/2", "atom": "Cl1", "which_is": "Cl, bonded to N of the surface", "atoms_like_it_with_itself": 1, "bond_lengths_ang": {"surface N": [1.74]}, "height_over_the_clean_face's_outermost_heavy_atom_ang": 0.9, "doubt": "Its energy was slow to settle, probably as electrons drifted into a level that the hole pulls down. So every functional's value may include some or all of that transfer, and a measured line may be split, or lie higher. ", "binding_energy_eV": {"r²SCAN": 206.24, "HSE06": 206.37, "PBEsol": 206.22}, "shifts": [{"from": "free ClF3's Cl bonded to 3 F", "eV": {"r²SCAN": -6.55, "HSE06": -6.74, "PBEsol": -6.36}, "initial-state_part_in_r²SCAN_eV": -3.93, "final-state_part_in_r²SCAN_eV": -2.62}], "in_r²SCAN": {"bader_charge_without_and_with_the_hole_e": [0.03, 0.4], "species'_gain_of_bader_electrons_with_the_hole": 0.61, "correction_for_the_hole's_images_already_included_eV": 1.86}}, {"line": "F 1s", "atom": "F2", "which_is": "F, bonded to Si of the surface", "atoms_like_it_with_itself": 3, "bond_lengths_ang": {"surface Si": [1.57]}, "height_over_the_clean_face's_outermost_heavy_atom_ang": 1.0, "binding_energy_eV": {"r²SCAN": 691.36, "HSE06": 691.52, "PBEsol": 691.16}, "shifts": [{"from": "free ClF3's F bonded to Cl (the mean of 3 such atoms, at 693.16 eV in r²SCAN, which lie from 692.35 to 694.77)", "eV": {"r²SCAN": -1.8, "HSE06": -1.59, "PBEsol": -2.02}, "initial-state_part_in_r²SCAN_eV": -1.13, "final-state_part_in_r²SCAN_eV": -0.67}], "in_r²SCAN": {"bader_charge_without_and_with_the_hole_e": [-0.84, -0.02], "species'_gain_of_bader_electrons_with_the_hole": 0.18, "range_of_the_like_atoms'_initial-state_shifts_from_this_one_eV": [-0.23, 0.02], "correction_for_the_hole's_images_already_included_eV": 1.91}}, {"line": "Si 2p3/2", "atom": "Si3", "which_is": "surface Si bonded to 3 N, and to F of the species", "atoms_like_it_with_itself": 3, "bond_lengths_ang": {"N": [1.68, 1.75, 1.77], "species F": [1.57]}, "height_over_the_clean_face's_outermost_heavy_atom_ang": -0.2, "doubt": "In r²SCAN and HSE06 the moments change much with the hole, so that value may include a change of magnetic state.", "binding_energy_eV": {"HSE06": 107.39, "PBEsol": 106.68}, "shifts": [{"from": "the substrate's own line", "eV": {"r²SCAN": 0.2, "HSE06": 0.58, "PBEsol": -0.05}, "initial-state_part_in_r²SCAN_eV": 0.45, "final-state_part_in_r²SCAN_eV": -0.25}], "in_r²SCAN": {"bader_charge_without_and_with_the_hole_e": [3.12, 3.14], "range_of_the_like_atoms'_initial-state_shifts_from_this_one_eV": [-0.09, 0.2], "correction_for_the_hole's_images_already_included_eV": 1.76}}, {"line": "N 1s", "atom": "N4", "which_is": "surface N bonded to 2 Si, and to Cl of the species", "atoms_like_it_with_itself": 1, "bond_lengths_ang": {"Si": [1.73, 1.77], "species Cl": [1.74]}, "height_over_the_clean_face's_outermost_heavy_atom_ang": -0.3, "binding_energy_eV": {"r²SCAN": 404.43, "HSE06": 404.57, "PBEsol": 404.46}, "shifts": [{"from": "the substrate's own line", "eV": {"r²SCAN": 1.79, "HSE06": 1.91, "PBEsol": 1.65}, "initial-state_part_in_r²SCAN_eV": 1.75, "final-state_part_in_r²SCAN_eV": 0.04}], "in_r²SCAN": {"bader_charge_without_and_with_the_hole_e": [-1.53, -1.25], "correction_for_the_hole's_images_already_included_eV": 1.82}}], "agreement_of_the_functionals": {"shifts_whose_sign_they_agree_on": 3, "shifts_whose_sign_they_disagree_on": 0, "other_shifts_within_0.1_eV_of_zero_in_one_or_more": 1, "their_mean_span": "0.42 eV, or 16% of the shifts' mean size"}, "clean_face's_top_atoms'_binding_energies_in_r²SCAN_eV": ["N bonded to 3 Si, 0.0 Å deep: 404.16", "Si bonded to 3 N, 0.5 Å deep: 107.24", "N bonded to 2 Si, 0.2 Å deep: 401.74", "Si bonded to 4 N, 1.6 Å deep: 106.64", "N bonded to 3 Si, 1.7 Å deep: 402.12", "N bonded to 3 Si, 1.7 Å deep: 402.98"], "structure": {"about": "In Å, with z along the outward normal. The atoms with lines are numbered, and the rest of the species and the slab's nearest atoms follow.", "cell_ang": [[13.158, 0.0, 0.0], [-6.579, 11.395, 0.0], [0.0, 0.0, 19.0]], "atoms": ["Cl1 0.00 0.00 0.00", "F2 3.19 -0.11 0.16", "Si3 4.15 -0.13 -1.09", "N4 0.87 0.94 -1.17", "F 0.80 3.27 0.21", "F 4.94 3.68 0.20", "Si 0.29 2.57 -1.09", "Si 4.50 4.48 -1.08", "N 5.14 1.22 -1.20", "N 3.19 -0.10 -2.55", "Si 1.45 0.03 -2.58", "N 5.20 -1.55 -0.90", "Si -2.17 0.80 -1.30", "N 5.19 6.09 -0.90", "N -1.44 2.33 -0.95", "N 2.83 4.65 -1.21", "N 0.82 3.28 -2.56", "N 4.96 3.65 -2.55", "N 0.78 -1.53 -2.54", "Si 4.34 -2.97 -1.34", "N 1.05 0.90 -4.04", "Si 4.13 -0.10 -4.03", "N -1.54 -0.08 -2.63", "Si 5.69 2.06 -2.56", "Si 6.84 -1.56 -1.36", "N -1.45 -2.49 -1.14", "N 2.75 -2.94 -1.12", "N 7.62 4.68 -1.12", "Si -0.95 -1.71 -2.53", "N -1.44 5.12 -1.12"]}, "run_times": ["the ground state of a slab in VASP, in PBEsol and then r²SCAN and then HSE06, with its answer to a field (127 atoms): 1,818 s on 16 vCPUs (Intel Xeon).", "a core hole of a slab in VASP, in PBEsol and then r²SCAN and then HSE06, 4 runs (127 atoms): 1,536 to 2,178 s each on 16 vCPUs (Intel Xeon)."]}